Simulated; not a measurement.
{"formula": "HfCo4Cu", "space_group": "F-43m", "property": "electric field gradients and quadrupole couplings", "method": {"name": "r²SCAN", "program": "dft", "known_error": "In our tests on 74 crystals, none a known magnet or with a U, 83 quadrupole couplings lay typically 10% from the measured ones, but small ones can be far off, and in four salts with nearly degenerate d orbitals Fe's Mössbauer splittings were mostly 1.6 to 3 times too large."}, "notes": ["The gradients are for atoms at rest. Vzz is the tensor's principal value of largest size. A coupling is the size of eQVzz/h, for the isotope's tabulated quadrupole moment Q (Stone, IAEA, INDC(NDS)-0833, 2021).", "Spin–orbit coupling is left out, which can move the gradients at and beside Hf. In our tests it moved some heavy elements' by next to nothing, and Bi's in Bi₂Se₃ by over half.", "The gradients are those of the magnetic state, whose order, uneven filling of the orbitals or slight distortion can give a site a gradient or an asymmetry that the structure's symmetry forbids. Where it makes a site's atoms differ, the largest is given. An NQR line leaves out the hyperfine field of that order, which would split it.", "The remaining notes are on the crystal's structure and ground state.", "r²SCAN puts the magnetic metals Cr, Fe and Co too low in energy beside many of their compounds, so one that has been made can seem unstable, most of all where that element is among its competing phases.", "r²SCAN can give a metal moments that are too large, or that the real one lacks, and can choose the wrong order."], "values": {"sites": {"Hf": {"Vzz_1e21_V_per_m2": 0.0}, "Co": {"Vzz_1e21_V_per_m2": -3.75, "asymmetry": 0.0, "Vzz_axis": "along ⟨111⟩", "isotope": "59Co", "quadrupole_coupling_size_MHz": 38.0, "highest_NQR_line_MHz": 8.15}, "Cu": {"Vzz_1e21_V_per_m2": 0.0}}}, "structure": {"cell": {"a": 6.709}, "sites": [["Hf", "4a", 0, 0, 0], ["Co", "16e", 0.625, 0.625, 0.625], ["Cu", "4c", 0.25, 0.25, 0.25]], "relaxed_in": "r²SCAN", "starting_structure": "a calculated one from the Alexandria database"}, "ground_state": {"method": "r²SCAN", "program": "dft", "energy_above_hull_meV_per_atom": 57, "magnetic_order": "ferromagnetic"}, "notes_on_the_results": {"notes": ["Among the atoms of Co, Vzz lies along 4 different directions.", "By Löwdin's projections, Co's d orbitals hold 7.78 electrons, and dxy + dx²−y² − (dxz + dyz)/2 − dz² is +0.08, with z along the axis of Vzz. These counts move charge from anions to cations, so they compare only between sites with like neighbours, and to about 0.03 electron. A positive imbalance makes Vzz more positive, but uneven p orbitals, which aren't counted, often outweigh it."]}, "run_times": {"this_property": ["r²SCAN single point with electric field gradients, 2 runs (6 atoms, spin-polarised): 1.7 min (14×14×14 k-mesh) and 2.4 min (17×17×17 k-mesh) on 4 vCPUs (AMD EPYC).", "r²SCAN single point (6 atoms, 11×11×11 k-mesh, spin-polarised): 62 s on 4 vCPUs (AMD EPYC).", "Together these used 21 vCPU-minutes."]}}